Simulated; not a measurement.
{"formula": "AgCrSe2", "space_group": "R3m", "property": "relaxed structure and formation energy", "method": {"name": "r²SCAN", "program": "dft", "known_error": "On compounds other than oxides and halides in our tests, it missed measured formation enthalpies by 0.06 eV per atom and volumes by 1.6% on average. Its competing phases and elements may have used any of our builds. Put on one zero, their energies agreed within 0.13 meV per atom in nine of ten, but about one magnetic run in fifty ended in another state."}, "notes": ["A learned potential took the relaxation's first steps, and DFT finished it. No distortion of lower symmetry was looked for, except any that an order of spins or orbitals brings, so the crystal may be unstable against one.", "The hull is built from a list of measured and predicted phases of these elements, in the same method. Most of those were relaxed by a learned potential and then loosely by DFT, which in a few left the potential's cell as it was.", "In our tests the cohesive energies of 22 transition metals missed by 0.4 eV per atom on average, and a compound carries its elements' errors in proportion.", "A label such as Se1 counts that element's sites, in the structure's order.", "A crystal with this formula and space group has been made, but this one began from another, predicted structure, and needn't have the same arrangement of atoms.", "The formation energy is relative to fcc Ag, antiferromagnetic bcc Cr and trigonal Se.", "r²SCAN can choose the wrong magnetic order, or give one to a crystal that really has none."], "caution": "Some of these results are doubtful; see the notes after them.", "structure": {"cell": {"a": 3.708, "c": 20.173}, "sites": [["Ag", "3a", 0, 0, 0], ["Cr", "3a", 0, 0, 0.1649], ["Se", "3a", 0, 0, 0.5681], ["Se", "3a", 0, 0, 0.7625]], "relaxed_in": "r²SCAN", "before_relaxation": {"source": "a calculated one from the Alexandria database", "space_group": "R3m", "cell": {"a": 3.725, "c": 20.209}, "sites": [["Ag", "3a", 0, 0, 0], ["Cr", "3a", 0, 0, 0.1639], ["Se", "3a", 0, 0, 0.567], ["Se", "3a", 0, 0, 0.7624]]}}, "values": {"formation_energy_eV_per_atom": -0.536, "energy_above_hull_meV_per_atom": 44, "cohesive_energy_eV_per_atom": 3.39, "band_gap_eV": 0.43, "gap_is_direct": false, "least_direct_gap_eV": 0.95, "density_g_per_cm3": 6.59, "volume_Å3_per_atom": 20.02, "magnetic_order": "ferromagnetic", "kind_of_order_is_decided_in_this_method": true, "net_moment_μB_per_formula_unit": 3.0, "dimensions_of_bonding": 3, "is_polar": true, "nearest_neighbours_Å": {"Cr–Se": 2.55, "Ag–Se": 2.88}, "neighbours": {"Ag": "6 Se (3 at 2.88 and 3 at 2.92 Å) [AgSe₆ trigonal prism]", "Cr": "6 Se (3 at 2.55 and 3 at 2.56 Å) [CrSe₆ octahedron]", "Se1": "3 Cr at 2.56 Å and 3 Ag at 2.92 Å", "Se2": "3 Cr at 2.55 Å and 3 Ag at 2.88 Å"}, "shortest_distances_of_other_pairs_Å": {"Ag–Cr": 3.33, "Ag–Ag": 3.71, "Cr–Cr": 3.71}, "lowest_mixture_of_other_formulas": [{"formula": "Cr2Se3", "space_group": "R-3", "share_of_atoms": 0.625, "formation_energy_eV_per_atom": -0.834, "structure_is_from": "the Materials Project"}, {"formula": "Ag2Se", "space_group": "P2_12_12_1", "share_of_atoms": 0.375, "formation_energy_eV_per_atom": -0.132, "structure_is_from": "the Materials Project"}], "energy_above_that_mixture_meV_per_atom": 35}, "measured": ["Measured: band gap 0.5 eV (ordered layered phase, single crystal, optical conductivity from reflectivity).", "Measured: saturation moment per atom 0.7 μB (hexagonal delafossite-type, polar R3m, single crystal, in a saturating field, pulsed-field magnetization).", "Measured on CrAgSe2 (R3m): smallest direct gap 0.84 eV (film, 100 nm, optical absorption edge).", "Measured: volume 20.66 Å³/atom (4 K, diffraction).", "Measured: volume 20.74 Å³/atom (300 K, diffraction)."], "notes_on_the_results": {"notes": ["In a separate calculation of its elastic constants at 0 K, a strain lowered the structure's energy, so it came out mechanically unstable. These values are for it undistorted.", "Through its 6 Se, Ag shares a face with 1 Cr, edges with 6 Ag and 3 Cr, and corners with 9 Cr. Through its 6 Se, Cr shares a face with 1 Ag, edges with 3 Ag and 6 Cr, and corners with 9 Ag.", "The crystal lies 44 meV per atom above another structure of this formula, a measured one (COD 9012117) in space group R3m too but with its atoms arranged differently. That structure has a formation energy of −0.580 eV per atom and 21.2 Å³ per atom, and is listed with 4 atoms in its primitive cell. On its own mesh of k-points, that structure's gap is 0.6 eV in r²SCAN (a full calculation may find another magnetic order, and a gap that differs by about 1 eV).", "The band gap is indirect, from the zone-boundary point k = (0, 0, 1.5) to a point near k = (0, 0.27, 1.03). Both edges of the gap belong to the majority spin. The least direct gap within one spin lies at a point near k = (0, 0.23, 1.17). Here k is in the reciprocal axes of the conventional cell.", "Without a U, the gap in r²SCAN of a compound with moments on an open d shell can be several times too narrow."]}, "run_times": {"relaxation_and_ground_state": ["The learned potential PET-OMat, first guess at the structure, which DFT may not use (4 atoms): 11 s on 4 vCPUs (Intel Xeon).", "r²SCAN single point, 9 runs: from 6 s (4 atoms, 108 k-points, spin-polarised) to 29 s (8 atoms, 128 k-points, spin-polarised, light settings) on 4 vCPUs (AMD EPYC), summing to 2.3 min.", "r²SCAN single point, 2 runs (16 atoms, 64 k-points, spin-polarised, light settings): 17 to 19 s each on 16 vCPUs (AMD EPYC).", "r²SCAN relaxation (4 atoms, 256 k-points, spin-polarised, 5 steps): 18 s on 4 vCPUs (AMD EPYC).", "r²SCAN single point with band energies, 3 runs (4 atoms, 512 k-points, spin-polarised): from 13 s (bands at 36 k-points) to 21 s (bands at 181 k-points) on 4 vCPUs (AMD EPYC), summing to 48 s.", "Together these used 24 vCPU-minutes."]}}